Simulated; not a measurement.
{"formula": "MgScAlO4", "space_group": "R3m", "property": "refractive index and optical absorption", "method": {"name": "r²SCAN by independent particles, moved to HSE06's gap, without excitons, local fields, phonons or spin–orbit coupling", "program": "dft", "known_error": "In our tests on 54 crystals with direct gaps over 1.2 eV, it missed the refractive index measured below the gap by 3% on average, while Abbe numbers were about a quarter too high, and absorption near the edge was often only half the measured."}, "notes": ["The onsets share the error of HSE06's gap. In our tests on 19 crystals other than halides to which it gave over 6 eV, HSE06 missed the measured gap, mostly an edge of absorption, by 0.65 eV on average, and was usually too narrow.", "The remaining notes are on the crystal's structure and ground state.", "The gap in r²SCAN is typically 20 to 30% too narrow, by our tests."], "values": {"refractive_index_at_long_wavelengths": 1.8, "electronic_permittivity": 3.25, "refractive_index_at_589_nm": 1.83, "refractive_index_at_589_nm_by_polarisation": {"across c": 1.85, "along c": 1.78}, "birefringence_at_long_wavelengths": 0.07, "birefringence_at_589_nm": 0.074, "abbe_number": 46, "onset_of_direct_absorption_at_1_per_μm_eV": 6.19, "onset_above_band_gap_eV": 0.07, "onset_of_direct_absorption_at_10_per_μm_eV": 6.36, "direct_absorption_at_589_nm_per_μm": 0, "efficiency_of_an_ideal_solar_cell_0.5_μm_thick_by_direct_absorption_percent": 0.0}, "measured": ["Measured on ScAlMgO4 (YbFe2O4 type, R-3m): refractive index 1.8409 (single crystal, at 589 nm, in the basal plane, variable angle spectroscopic ellipsometry).", "Measured on ScAlMgO4 (YbFe2O4 type, R-3m): refractive index 1.8237 (single crystal, at 900 nm, in the basal plane, variable angle spectroscopic ellipsometry).", "Measured on ScAlMgO4 (YbFe2O4 type, R-3m): refractive index 1.7573 (single crystal, at 900 nm, along c, variable angle spectroscopic ellipsometry).", "Measured on MgScAlO4 (R-3m): refractive index 1.7489 (at 1690 nm, along c, Mueller-matrix ellipsometry).", "Measured on MgScAlO4 (R-3m): refractive index 1.8148 (at 1690 nm, in the basal plane, Mueller-matrix ellipsometry).", "Measured on ScAlMgO4 (YbFe2O4 type, R-3m): refractive index 1.7726 (single crystal, at 589 nm, along c, variable angle spectroscopic ellipsometry)."], "structure": {"cell": {"a": 3.241, "c": 24.816}, "sites": [["Mg", "3a", 0, 0, 0], ["Sc", "3a", 0, 0, 0.2125], ["Al", "3a", 0, 0, 0.4301], ["O", "3a", 0, 0, 0.0959], ["O", "3a", 0, 0, 0.355], ["O", "3a", 0, 0, 0.5046], ["O", "3a", 0, 0, 0.9203]], "relaxed_in": "r²SCAN", "starting_structure": "a calculated one from the Materials Project"}, "ground_state": {"method": "r²SCAN", "program": "dft", "energy_above_hull_meV_per_atom": 54, "magnetic_order": "none"}, "notes_on_the_results": {"notes": ["Every transition is moved up by 0.98 eV, which makes the least direct gap 6.12 eV, as in HSE06. That is also its band gap, to within 0.02 eV.", "The transition across r²SCAN's least direct gap, at Γ, is allowed: its Kane energy 2|p|²/m is 2.34 eV, as a mean over polarisations (0.00 across c and 7.0 along c).", "Some polarisation reaches 1 per μm at 6.13 eV, and at 6.33 eV all of them do, a spread of 0.21 eV. By axis, it is first reached at 6.33 eV across c and 6.13 eV along c.", "Up to 13 eV, the mean ε₂, smoothed, has peaks of 3.3 at 7.0 eV and 5.7 at 10.1 eV."]}, "run_times": {"this_property": ["HSE06 single point with band energies (7 atoms, 100 k-points, bands at 5 k-points): 8 s on 16 vCPUs (AMD EPYC).", "r²SCAN single point with independent-particle optics, 2 runs (7 atoms, 338 k-points): 11 s (1 k-point for the optics, 18 empty bands) and 3.1 min (24 empty bands) on 4 vCPUs (AMD EPYC).", "Together these used 15 vCPU-minutes."]}}